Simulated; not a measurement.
{"formula": "NaCrGe2Cl8", "space_group": "P-1", "property": "band gap", "method": {"name": "HSE06, without phonons or spin–orbit coupling", "program": "dft", "known_error": "In our tests on 44 magnetic insulators of 3d metals, HSE06 missed the measured gap, mostly an edge of absorption, by 0.7 eV on average, and was usually too wide."}, "notes": ["Excitations within a partly filled d shell can absorb light far below this gap.", "Coordinates of k are in the reciprocal axes of the conventional cell.", "The remaining notes are on the crystal's structure and ground state.", "r²SCAN+U+rVV10 can choose the wrong magnetic order, or give one to a crystal that really has none."], "caution": "The crystal's structure or ground state is in some doubt; see the notes after the results.", "values": {"band_gap_eV": 2.99, "gap_type": "direct", "valence_top_at": "zone-boundary point k = (0, 0.5, 0)", "conduction_bottom_at": "zone-boundary point k = (0, 0.5, 0)", "least_direct_gap_eV": 2.99, "sizes_of_the_largest_moments_within_atomic_spheres_μB": {"Cr": 2.75}}, "structure": {"cell": {"a": 5.836, "b": 6.762, "c": 7.53, "alpha": 94.75, "beta": 98.43, "gamma": 94.09}, "sites": [["Na", "1a", 0, 0, 0], ["Cr", "1b", 0, 0, 0.5], ["Ge", "2i", 0.4788, 0.5961, 0.2653], ["Cl", "2i", 0.1751, 0.7019, 0.4378], ["Cl", "2i", 0.2191, 0.1745, 0.3198], ["Cl", "2i", 0.2604, 0.643, -0.0038], ["Cl", "2i", 0.2961, 0.0848, 0.7537]], "relaxed_in": "r²SCAN+U+rVV10 (U = 1 eV on Cr)", "starting_structure": "a calculated one from the Alexandria database"}, "ground_state": {"method": "r²SCAN+U+rVV10", "program": "dft", "energy_above_hull_meV_per_atom": 52, "band_gap_eV": 2.16, "magnetic_order": "ferromagnetic", "kind_of_order_is_decided_in_this_method": false}, "notes_on_the_results": {"notes": ["Both edges belong to the majority spin.", "The conduction bands are as low at a point near k = (−0.1, 0.29, 0.02), to within 0.01 eV.", "The remaining notes are on the crystal's structure and ground state.", "The magnetic order is undecided, since the lowest states are too close to rank with confidence."]}, "run_times": {"this_property": ["HSE06 single point with band energies (12 atoms, 30 k-points, bands at 9 k-points, spin-polarised): 68 s on 16 vCPUs (Intel Xeon)."]}}